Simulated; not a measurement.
{"formula": "Zr2CuGe", "space_group": "P2_1/m", "property": "plasma frequency and Fermi velocity", "method": {"name": "r²SCAN", "program": "The DFT code and BoltzTraP2 26.3.1", "known_error": "In our tests on 28 metals, its plasma frequencies missed the measured ones by 13% in the median and were mostly too high, most of all in the magnets Fe and FeSn, at 1.7 and 2.6 times the measured."}, "notes": ["BoltzTraP2 interpolated the bands from 384 irreducible k-points. The sums over the Fermi surface are at 300 K, without spin–orbit coupling. The plasma frequency is Drude's, unscreened. All electrons are taken to have one mean free path λ, which isn't calculated. Correlations that make electrons heavier are left out.", "These are the figures of the magnetic order that is given, and can change much with that order."], "caution": "The crystal's structure or ground state is in some doubt; see the notes after the results.", "structure": {"cell": {"a": 5.42, "b": 3.792, "c": 7.605, "beta": 110.37}, "sites": [["Zr", "2e", 0.2091, 0.25, 0.4213], ["Zr", "2e", 0.2074, 0.25, 0.9331], ["Cu", "2e", 0.6486, 0.25, 0.7888], ["Ge", "2e", 0.6544, 0.25, 0.2899]], "relaxed_in": "r²SCAN", "starting_structure": "a calculated one from the Alexandria database"}, "values": {"plasma_frequency_eV": 3.26, "rms_fermi_velocity_1e5_m_per_s": 3.17, "resistivity_times_mean_free_path_1e-16_ohm_m2": 15.6, "lowest_plasma_frequency_eV": 2.26, "highest_plasma_frequency_eV": 4.07, "resistivity_times_mean_free_path_along_best_axis_1e-16_ohm_m2": 10.5, "resistivity_times_mean_free_path_along_worst_axis_1e-16_ohm_m2": 29.9, "spin_polarisation_of_current_percent": 15}, "ground_state": {"method": "r²SCAN", "program": "dft", "energy_above_hull_meV_per_atom": 60, "magnetic_order": "ferromagnetic", "kind_of_order_is_decided_in_this_method": false}, "notes_on_the_results": {"notes": ["The plasma frequency is 4.07 eV along b, 3.20 at 3° from a and 2.26 at 3° from the normal to the ab plane, with a root mean square of 3.26.", "The resistivity times λ is 10.5 × 10⁻¹⁶ Ω m² along b, 15.8 along a and 29.9 normal to the ab plane, with a harmonic mean of 15.6.", "The mean plasma frequency is 2.47 eV for the majority spin and 2.13 eV for the minority spin, which add in squares. In these sums the two spins have 0.35 and 0.39 states per eV and atom, with root-mean-square velocities of 3.51 and 2.84 × 10⁵ m/s. With one relaxation time, the current's spin polarisation is 15%, in favour of the majority spin.", "The remaining notes are on the crystal's structure and ground state.", "The magnetic order is undecided, since the lowest states are too close to rank with confidence. DFT often gives a metal weak moments that the real one lacks, so this one's may not be real."]}, "run_times": {"this_property": ["r²SCAN single point with band energies, 3 runs (8 atoms, 630 k-points, spin-polarised): from 36 s (bands at 158 k-points) to 44 s (bands at 384 k-points) on 16 vCPUs (AMD EPYC), summing to 2.0 min.", "BoltzTraP2, band interpolation and Boltzmann transport, 2 runs (8 atoms): 4 s (14 bands, 158 irreducible k-points) and 5 s (13 bands, 384 irreducible k-points) on 4 vCPUs (AMD EPYC).", "Together these used 33 vCPU-minutes."]}}